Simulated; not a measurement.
{"formula": "La3YIn2", "space_group": "Pmc2_1", "property": "plasma frequency and Fermi velocity", "method": {"name": "r²SCAN", "program": "The DFT code and BoltzTraP2 26.3.1", "known_error": "In our tests on 28 metals, its plasma frequencies missed the measured ones by 13% in the median and were mostly too high, most of all in the magnets Fe and FeSn, at 1.7 and 2.6 times the measured."}, "notes": ["BoltzTraP2 interpolated the bands from 665 irreducible k-points. The sums over the Fermi surface are at 300 K, without spin–orbit coupling. The plasma frequency is Drude's, unscreened. All electrons are taken to have one mean free path λ, which isn't calculated. Correlations that make electrons heavier are left out."], "values": {"plasma_frequency_eV": 1.54, "rms_fermi_velocity_1e5_m_per_s": 1.86, "resistivity_times_mean_free_path_1e-16_ohm_m2": 42.1, "lowest_plasma_frequency_eV": 1.44, "highest_plasma_frequency_eV": 1.68, "resistivity_times_mean_free_path_along_best_axis_1e-16_ohm_m2": 37.8, "resistivity_times_mean_free_path_along_worst_axis_1e-16_ohm_m2": 48.0}, "structure": {"cell": {"a": 5.225, "b": 10.531, "c": 6.941}, "sites": [["La", "2a", 0, 0.0542, 0], ["La", "2a", 0, 0.3161, 0.4077], ["La", "2b", 0.5, 0.181, 0.7864], ["Y", "2b", 0.5, 0.4571, 0.1369], ["In", "2a", 0, 0.3766, 0.8844], ["In", "2b", 0.5, 0.1407, 0.2892]], "relaxed_in": "r²SCAN", "starting_structure": "a calculated one from the Alexandria database"}, "ground_state": {"method": "r²SCAN", "program": "dft", "energy_above_hull_meV_per_atom": 22, "magnetic_order": "none"}, "notes_on_the_results": {"notes": ["The plasma frequency is 1.68 eV along b, 1.50 along c and 1.44 along a, with a root mean square of 1.54. On their own k-mesh, these sums have 0.84 states per eV and atom at the Fermi level.", "The resistivity times λ is 37.8 × 10⁻¹⁶ Ω m² along b, 41.7 along c and 48.0 along a, with a harmonic mean of 42.1."]}, "run_times": {"this_property": ["r²SCAN single point with band energies, 7 runs (12 atoms, 120 k-points): from 19 s (bands at 48 k-points) to 55 s (bands at 320 k-points) on 16 vCPUs (AMD EPYC), summing to 4.8 min.", "BoltzTraP2, band interpolation and Boltzmann transport, 4 runs (12 atoms): from 2 s (8 bands, 48 irreducible k-points) to 4 s (9 bands, 665 irreducible k-points) on 4 vCPUs (AMD EPYC), summing to 12 s.", "Together these used 78 vCPU-minutes."]}}